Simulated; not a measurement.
{"formula": "SrAl2O4", "space_group": "P6_122", "property": "electric field gradients and quadrupole couplings", "method": {"name": "r²SCAN", "program": "dft", "known_error": "In our tests on 74 crystals, 83 quadrupole couplings of various elements lay typically 10% from the measured ones, and within 25% four times in five, though small ones can be far off."}, "notes": ["The gradients are for atoms at rest. Vzz is the tensor's principal value of largest size. A coupling is the size of eQVzz/h, for the isotope's tabulated quadrupole moment Q (Stone, IAEA, INDC(NDS)-0833, 2021). A site's number counts its element's sites in the structure's order.", "The remaining notes are on the crystal's structure and ground state.", "The gap in r²SCAN is typically 20 to 30% too narrow, by our tests."], "caution": "The crystal's structure or ground state is in some doubt; see the notes after the results.", "values": {"sites": {"Sr": {"Vzz_1e21_V_per_m2": -9.47, "asymmetry": 0.16, "isotope": "87Sr", "quadrupole_coupling_size_MHz": 69.8, "highest_NQR_line_MHz": 11.6}, "Al": {"Vzz_1e21_V_per_m2": 0.75, "asymmetry": 0.31, "Vzz_axis": "at 28° to its shortest bond (to O)", "isotope": "27Al", "quadrupole_coupling_size_MHz": 2.66, "highest_NQR_line_MHz": 0.784}, "O1": {"Vzz_1e21_V_per_m2": 2.31, "asymmetry": 0.01, "isotope": "17O", "quadrupole_coupling_size_MHz": 1.43, "highest_NQR_line_MHz": 0.43}, "O2": {"Vzz_1e21_V_per_m2": 2.25, "asymmetry": 0.55, "isotope": "17O", "quadrupole_coupling_size_MHz": 1.39, "highest_NQR_line_MHz": 0.397}, "O3": {"Vzz_1e21_V_per_m2": 2.76, "asymmetry": 0.58, "isotope": "17O", "quadrupole_coupling_size_MHz": 1.71, "highest_NQR_line_MHz": 0.484}}}, "structure": {"cell": {"a": 5.131, "c": 25.206}, "sites": [["Sr", "6b", -0.0018, -0.0036, 0.25], ["Al", "12c", 0.2931, 0.6427, 0.6487], ["O", "6a", 0.6616, 0, 0], ["O", "6b", 0.4201, 0.8402, 0.25], ["O", "12c", 0.0096, 0.3692, 0.1837]], "relaxed_in": "r²SCAN", "starting_structure": "a calculated one from the Alexandria database"}, "ground_state": {"method": "r²SCAN", "program": "dft", "energy_above_hull_meV_per_atom": 11, "magnetic_order": "none"}, "notes_on_the_results": {"notes": ["By Löwdin's projections, Al's p orbital along the axis of Vzz holds 0.40 electrons, and the two across it 0.42 each on average. These counts move charge from anions to cations, so they compare only between sites with like neighbours, and to about 0.03 electron. In our tests an imbalance of under 0.2 electron followed the gradient poorly.", "The remaining notes are on the crystal's structure and ground state.", "The crystal lies 11 meV per atom above another structure of this formula, a measured one (COD 2002284) in space group P2_1."]}, "run_times": {"this_property": ["r²SCAN single point with electric field gradients (42 atoms, 128 k-points): 16 s on 16 vCPUs (AMD EPYC).", "r²SCAN single point (42 atoms, 128 k-points): 25 s on 16 vCPUs (AMD EPYC).", "Together these used 11 vCPU-minutes."]}}